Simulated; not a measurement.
{"formula": "Ag3FeV2O8", "space_group": "C2/c", "property": "electric field gradients and quadrupole couplings", "method": {"name": "r²SCAN+U (U = 2.5 eV on Fe and 1 eV on V)", "program": "dft", "known_error": "In our tests on 74 crystals, none a known magnet or with a U, 83 quadrupole couplings lay typically 10% from the measured ones, but small ones can be far off, and in four salts with nearly degenerate d orbitals Fe's Mössbauer splittings were mostly 1.6 to 3 times too large."}, "notes": ["The gradients are for atoms at rest. Vzz is the tensor's principal value of largest size. A coupling is the size of eQVzz/h, for the isotope's tabulated quadrupole moment Q (Stone, IAEA, INDC(NDS)-0833, 2021). A site's number counts its element's sites in the structure's order.", "The gradients are those of the magnetic state, whose order, uneven filling of the orbitals or slight distortion can give a site a gradient or an asymmetry that the structure's symmetry forbids. Where it makes a site's atoms differ, the largest is given. An NQR line leaves out the hyperfine field of that order, which would split it.", "The remaining notes are on the crystal's structure and ground state.", "In our tests on oxides, the gap in r²SCAN with a U missed measured ones by 0.5 eV on average, and was about as often too wide as too narrow.", "r²SCAN+U can choose the wrong magnetic order, or give one to a crystal that really has none."], "caution": "Some of these results are doubtful; see the notes after them.", "structure": {"cell": {"a": 9.834, "b": 5.068, "c": 14.479, "beta": 95.15}, "sites": [["Ag", "4e", 0, 0.0375, 0.25], ["Ag", "8f", 0.1575, 0.444, 0.6484], ["Fe", "4a", 0, 0, 0], ["V", "8f", 0.1674, 0.4645, 0.8972], ["O", "8f", 0.0562, 0.1914, 0.8851], ["O", "8f", 0.1094, 0.3227, 0.4751], ["O", "8f", 0.1658, 0.1398, 0.0734], ["O", "8f", 0.1647, 0.3708, 0.2952]], "relaxed_in": "r²SCAN+U (U = 2.5 eV on Fe and 1 eV on V)", "starting_structure": "a measured one from the Crystallography Open Database"}, "values": {"sites": {"Ag1": {"Vzz_1e21_V_per_m2": 9.03, "asymmetry": 0.53}, "Ag2": {"Vzz_1e21_V_per_m2": 5.43, "asymmetry": 0.57}, "Fe": {"Vzz_1e21_V_per_m2": 1.77, "asymmetry": 0.96}, "V": {"Vzz_1e21_V_per_m2": -1.73, "asymmetry": 0.89, "isotope": "51V", "quadrupole_coupling_size_MHz": 2.18, "highest_NQR_line_MHz": 0.427}, "O1": {"Vzz_1e21_V_per_m2": -2.01, "asymmetry": 0.53, "isotope": "17O", "quadrupole_coupling_size_MHz": 1.24, "highest_NQR_line_MHz": 0.355}, "O2": {"Vzz_1e21_V_per_m2": 3.12, "asymmetry": 0.64, "isotope": "17O", "quadrupole_coupling_size_MHz": 1.93, "highest_NQR_line_MHz": 0.541}, "O3": {"Vzz_1e21_V_per_m2": -3.88, "asymmetry": 0.51, "isotope": "17O", "quadrupole_coupling_size_MHz": 2.4, "highest_NQR_line_MHz": 0.688}, "O4": {"Vzz_1e21_V_per_m2": 1.82, "asymmetry": 0.77, "isotope": "17O", "quadrupole_coupling_size_MHz": 1.12, "highest_NQR_line_MHz": 0.309}}}, "ground_state": {"method": "r²SCAN+U", "program": "dft", "energy_above_hull_meV_per_atom": 0, "magnetic_order": "antiferromagnetic"}, "notes_on_the_results": {"notes": ["By Löwdin's projections, V's d orbitals hold 3.27 electrons, and dxy + dx²−y² − (dxz + dyz)/2 − dz² is −0.02, with z along the axis of Vzz. These counts move charge from anions to cations, so they compare only between sites with like neighbours, and to about 0.03 electron. A positive imbalance makes Vzz more positive, but uneven p orbitals, which aren't counted, often outweigh it.", "Where the asymmetry is near 1, Vzz's sign and axis say little."]}, "run_times": {"this_property": ["r²SCAN+U single point with electric field gradients (56 atoms, 60 k-points, spin-polarised): 4.1 min on 16 vCPUs (AMD EPYC).", "r²SCAN+U single point (56 atoms, 60 k-points, spin-polarised): 6.2 min on 16 vCPUs (AMD EPYC).", "Together these used 2.7 vCPU-hours."]}}